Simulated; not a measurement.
{"material": "Fm-3m ZrB₁₂(100) on Fm-3m ThP(100)", "family": "joints between two conductors", "design": {"substrate": "ThP", "film": "ZrB12", "fit": 1}, "method": "One abrupt interface between two stoichiometric slabs in vacuum, at 0 K, with the film strained to the substrate. Indices are on the axes of each space group's standard setting. Each crystal was relaxed beforehand in r²SCAN+rVV10 in VASP. The learned potential PET-MAD ranked its faces and endings, and with D3 chose the arrangement, and but for magnetic metals and some other magnets set the film's thinning and inner displacements and each slab's far face, which DFT holds as they are. r²SCAN+rVV10 in our DFT code (PAW, 480 eV, dipole correction) relaxed up to 6 Å on each side of the interface, and the same atoms of each slab alone, for up to three pairs of endings. The values are those of the pair with the highest work of separation less the cost of its two cuts, which is the potential's less what the bare slabs gain in DFT.", "check_against_measurements": {"summary": "The works were compared with published values for 30 pairs. The 6 pairs of solid elements, whose values rest on estimated surface energies, were 0.27 J/m² off (root mean square), but the 24 of a metal on a carbide, nitride or boride, mostly measured as liquid drops and then raised by 28% (the median by which the solid metals' calculated surface energies exceed their liquids' measured surface tensions), were 1.3 J/m² too high on average, and their differences hardly beat predicting none (1.15 against 1.26 J/m²). The work functions of 41 faces, nearly all of elements, were 0.31 eV off, and 0.11 eV too low on average. Works between other compounds, and the distance, are unchecked. About a fifth of the library was added after this comparison: most of its magnets, ordered alloys and semimetals, every crystal of over 24 atoms, and those with Pr, Nd or a noble gas.", "properties": {"work of separation": {"bar": "missed, with an error in a change of 1.18 J/m², against a bar of 0.45 and 1.44 for predicting no change", "least_change_taken_as_resolved": "1.45 J/m²"}, "contact potential": {"bar": "missed, with an error in a change of 0.41 eV, against a bar of 0.30 and 0.82 for predicting no change", "least_change_taken_as_resolved": "0.45 eV"}}}, "warnings": ["Nothing tests how far the two crystals would react in time, or whether this interface could be grown. Other faces, endings or oxygen contents can give very different values."], "substrate": {"formula": "ThP", "space_group": "Fm-3m", "lattice_lengths_A": [5.854, 5.854, 5.854], "face": "(100)", "cells_in_the_ending": 1, "outer_planes_before_relaxing": "ThP, ThP at 2.9 Å", "on_the_relaxed_bare_face": "each element's outermost atom lies at a depth of 0.0 Å for P and 0.2 Å for Th", "bare_work_function_eV": 2.87}, "film": {"formula": "ZrB12", "space_group": "Fm-3m", "lattice_lengths_A": [7.388, 7.388, 7.388], "face": "(100)", "cells_in_the_ending": 1, "outer_planes_before_relaxing": "B₄, B₄ at 1.2 Å, ZrB₄ at 2.4 Å", "on_the_relaxed_bare_face": "each element's outermost atom lies at a depth of 0.0 Å for B and 2.5 Å for Zr", "note": "The lattice lengths are the unstrained crystal's, and the bare levels the strained film's.", "bare_work_function_eV": 4.86}, "fit": "5 cells of ZrB₁₂(100) on 8 of ThP(100), with [031] along [001], in 137.1 Å² and 259 atoms; the film is strained by +0.2% and +0.2% in the plane and +0.0% along its normal", "values": {"work_of_separation_J_per_m2": 2.29, "shortest_distance_across_A": 1.97, "contact_potential_eV": 1.99}, "standard_errors": {}, "definitions": {"work_of_separation_J_per_m2": "The energy to part the interface into two relaxed slabs, with the film still strained.", "shortest_distance_across_A": "The shortest distance between an atom of the substrate and one of the film.", "contact_potential_eV": "The film's work function less the substrate's, on the bare faces that join."}, "search": ["the learned potential PET-MAD, with D3's dispersion, relaxed 32 placings of 2 pairs of endings, and has a work of separation of 2.55 J/m² for this one", "ThP ends, before relaxing and in one cell of its face, in ThP, ThP at 2.9 Å", "ZrB₁₂ ends, before relaxing and in one cell of its face, in B₄, B₄ at 1.2 Å, ZrB₄ at 2.4 Å"], "other_endings": ["in the same DFT with ZrB₁₂ ending in ZrB₄, B₄ at 1.3 Å, B₄ at 2.4 Å, which ranks 0.85 J/m² behind: contact potential +1.21 eV and work of separation 1.43 J/m², with a bare work function of 4.09 eV for ZrB₁₂ and B–P nearest across (its joined cell's furthest atom, of B, moved 0.56 Å)"], "bonding": "shortest distance across 1.97 Å (B–P, the film's atom first); contacts within 1.17 times their covalent radii and 0.7 Å of both atoms' shortest: B–P 5.1 per nm² at 1.97–2.17 Å, B–Th 22.6 per nm² at 2.42–3.30 Å", "structure": {"cell_A": [[8.279, 8.279, 0.0], [-8.279, 8.279, 0.0], [0.0, 0.0, 34.56]], "symbols": "Th P Th P Th P Th P Th P Th P Th P Th P Th P Th P Th P Th P Th P Th P Th P Th P Th P Th P Th P Th P Th P Th P Th P Th P Th P Th P Th P Th P Th P Th P Th P Th P Zr B B B B B B B B B B B B Zr B B B B B B B B B B B B Zr B B B B B B B B B B B B Zr B B B B B B B B B B B B Zr B B B B B B B B B B B B Zr B B B B B B B B B B B B Zr B B B B B B B B B B B B Zr B B B B B B B B B B B B Zr B B B B B B B B B B B B Zr B B B B B B B B B B B B Zr B B B B B B B B B B B B Zr B B B B B B B B B B B B Zr B B B B B B B B B B B B Zr B B B B B B B B B B B B Zr B B B B B B B B B B B B", "substrate_atoms": 64, "positions_from_the_learned_potential_A": [[-2.06, 6.21, 7.16], [-4.13, 4.14, 6.96], [-4.14, 4.14, 9.95], [-2.07, 6.21, 9.94], [-2.04, 6.17, 12.79], [4.14, 12.4, 12.89], [-4.05, 4.17, 15.81], [-1.93, 6.08, 15.71], [-2.06, 10.35, 7.16], [-4.13, 8.28, 6.96], [-4.14, 8.28, 9.95], [-2.07, 10.35, 9.94], [-2.1, 10.39, 12.86], [-4.1, 8.23, 12.9], [-4.05, 8.13, 15.86], [-2.17, 10.41, 15.89], [-6.2, 10.35, 7.16], [-8.27, 8.28, 6.96], [-8.28, 8.28, 9.95], [-6.21, 10.35, 9.94], [-6.14, 10.32, 12.82], [-8.24, 8.28, 12.94], [0.1, 0.1, 16.01], [-6.0, 10.29, 15.75], [2.08, 6.21, 7.16], [0.01, 4.14, 6.96], [0.0, 4.14, 9.95], [2.07, 6.21, 9.94], [2.04, 6.26, 12.81], [0.04, 4.1, 12.73], [0.04, 4.02, 15.54], [1.96, 6.37, 15.78], [2.08, 10.35, 7.16], [0.01, 8.28, 6.96], [0.0, 8.28, 9.95], [2.07, 10.35, 9.94], [2.02, 10.39, 12.87], [-0.03, 8.32, 12.82], [-0.13, 8.28, 15.7], [1.99, 10.47, 15.97], [-6.2, 6.21, 7.16], [0.01, 12.42, 6.96], [0.0, 12.42, 9.95], [-6.21, 6.21, 9.94], [2.07, 14.46, 12.84], [-0.03, 12.44, 13.01], [-0.13, 12.48, 16.23], [1.99, 14.47, 15.75], [-2.06, 14.49, 7.16], [-4.13, 12.42, 6.96], [-4.14, 12.42, 9.95], [-2.07, 14.49, 9.94], [6.23, 6.24, 12.86], [4.14, 4.19, 12.85], [4.01, 4.25, 15.74], [6.11, 6.29, 15.86], [-2.06, 2.07, 7.16], [4.15, 8.28, 6.96], [4.14, 8.28, 9.95], [-2.07, 2.07, 9.94], [6.21, 10.3, 12.83], [4.11, 8.29, 12.83], [3.98, 8.35, 15.69], [6.15, 10.18, 15.77], [1.43, 9.17, 27.17], [-1.35, 9.46, 27.33], [-1.03, 11.07, 27.6], [3.12, 11.01, 27.6], [1.63, 11.74, 27.36], [0.3, 11.3, 26.37], [2.45, 6.97, 26.37], [3.62, 10.26, 26.13], [-0.69, 8.1, 26.46], [0.82, 10.28, 25.07], [1.95, 8.01, 25.08], [2.51, 9.71, 24.97], [0.26, 8.58, 25.11], [-0.29, 12.45, 23.82], [1.9, 10.85, 23.79], [0.8, 7.47, 23.82], [-0.31, 9.67, 23.82], [3.05, 8.53, 23.79], [1.93, 8.01, 22.55], [0.8, 10.25, 22.55], [0.24, 8.57, 22.55], [2.49, 9.69, 22.55], [2.46, 6.96, 21.32], [0.3, 11.3, 21.33], [-0.84, 8.05, 21.3], [3.56, 10.2, 21.33], [1.35, 9.14, 20.3], [-1.46, 9.23, 20.06], [-0.86, 10.82, 20.05], [3.04, 11.37, 20.07], [1.43, 11.89, 20.08], [0.33, 11.37, 18.76], [2.53, 6.72, 18.73], [3.44, 10.05, 18.88], [-0.71, 8.14, 18.9], [0.77, 10.24, 17.56], [1.94, 7.62, 17.43], [2.3, 9.33, 17.74], [0.67, 8.62, 18.01], [6.39, 7.51, 27.17], [3.61, 7.81, 27.33], [3.94, 9.42, 27.6], [-0.19, 1.07, 27.6], [-1.68, 1.8, 27.36], [5.27, 9.65, 26.37], [-0.86, 13.6, 26.37], [0.31, 0.32, 26.13], [4.28, 6.45, 26.46], [5.79, 8.62, 25.07], [-1.36, 14.63, 25.08], [7.48, 8.05, 24.97], [5.23, 6.92, 25.11], [4.68, 10.79, 23.82], [6.86, 9.19, 23.79], [5.77, 5.81, 23.82], [4.66, 8.02, 23.82], [-0.26, 15.15, 23.79], [-1.38, 14.63, 22.55], [5.77, 8.59, 22.55], [5.21, 6.91, 22.55], [7.45, 8.04, 22.55], [-0.84, 13.58, 21.34], [5.22, 9.67, 21.39], [4.14, 6.35, 21.36], [0.24, 0.26, 21.33], [6.3, 7.38, 20.33], [3.63, 7.46, 20.05], [4.24, 9.07, 20.08], [-0.34, 1.46, 20.17], [6.31, 10.14, 20.13], [5.17, 9.96, 18.67], [-0.75, 13.58, 18.78], [0.01, 0.19, 19.08], [4.28, 6.41, 18.76], [5.86, 8.98, 17.46], [-1.17, 14.68, 17.57], [7.04, 7.98, 18.07], [5.49, 7.2, 17.69], [-0.23, 4.2, 27.17], [-3.01, 4.49, 27.33], [-2.69, 6.11, 27.6], [1.46, 6.04, 27.6], [-0.02, 6.77, 27.36], [-1.36, 6.34, 26.37], [0.8, 2.0, 26.37], [1.96, 5.29, 26.13], [-2.34, 3.13, 26.46], [-0.84, 5.31, 25.07], [0.3, 3.04, 25.08], [0.86, 4.74, 24.97], [-1.39, 3.61, 25.11], [-1.94, 7.48, 23.82], [0.24, 5.88, 23.79], [-0.86, 2.5, 23.82], [-1.96, 4.7, 23.82], [1.4, 3.56, 23.79], [0.27, 3.04, 22.55], [-0.85, 5.28, 22.55], [-1.41, 3.6, 22.55], [0.83, 4.73, 22.55], [0.8, 1.96, 21.38], [-1.41, 6.35, 21.34], [-2.47, 3.09, 21.3], [1.92, 5.26, 21.36], [-0.23, 4.16, 20.34], [-3.18, 4.25, 20.1], [-2.54, 5.84, 20.07], [1.33, 6.38, 20.09], [-0.32, 6.86, 20.07], [-1.54, 6.59, 18.68], [0.8, 1.71, 18.76], [1.77, 5.15, 18.89], [-2.31, 3.18, 19.05], [-1.07, 5.5, 17.48], [0.19, 2.95, 17.91], [0.43, 4.62, 17.99], [-1.18, 3.87, 18.0], [-3.54, 10.82, 27.17], [1.96, 2.84, 27.33], [2.28, 4.45, 27.6], [-1.85, 12.67, 27.6], [4.95, 5.11, 27.36], [3.61, 4.68, 26.37], [-2.51, 8.63, 26.37], [-1.35, 11.91, 26.13], [-5.66, 9.76, 26.46], [-4.15, 11.93, 25.07], [-3.01, 9.66, 25.08], [-2.45, 11.36, 24.97], [-4.7, 10.24, 25.11], [3.02, 5.83, 23.82], [-3.07, 12.5, 23.79], [-4.17, 9.12, 23.82], [3.0, 3.05, 23.82], [-1.91, 10.18, 23.79], [-3.04, 9.67, 22.55], [-4.17, 11.9, 22.55], [-4.72, 10.22, 22.55], [-2.48, 11.35, 22.55], [-2.54, 8.63, 21.33], [3.59, 4.67, 21.33], [-5.81, 9.68, 21.36], [-1.37, 11.9, 21.37], [-3.61, 10.81, 20.32], [1.88, 2.5, 20.1], [2.45, 4.09, 20.11], [-1.93, 12.98, 20.06], [4.73, 5.25, 20.07], [3.54, 4.73, 18.76], [-2.52, 8.55, 18.68], [-1.32, 11.94, 18.74], [-5.78, 9.75, 18.82], [-4.03, 11.59, 17.99], [-3.22, 9.93, 17.66], [-2.42, 11.51, 17.55], [-4.93, 10.26, 17.45], [-5.2, 5.85, 27.17], [0.3, 14.43, 27.33], [-7.65, 7.76, 27.6], [-3.5, 7.7, 27.6], [-4.99, 8.42, 27.36], [-6.32, 7.99, 26.37], [4.11, 11.94, 26.37], [-3.0, 6.94, 26.13], [0.97, 13.07, 26.46], [-5.81, 6.96, 25.07], [-4.67, 4.69, 25.08], [-4.11, 6.39, 24.97], [1.92, 13.55, 25.11], [-6.91, 9.14, 23.82], [-4.73, 7.53, 23.79], [2.45, 12.44, 23.82], [1.35, 14.64, 23.82], [-3.57, 5.22, 23.79], [-4.7, 4.7, 22.55], [-5.82, 6.94, 22.55], [1.9, 13.53, 22.55], [-4.14, 6.38, 22.55], [4.11, 11.89, 21.38], [-6.35, 8.02, 21.38], [0.84, 12.99, 21.36], [-3.08, 6.95, 21.36], [-5.25, 5.81, 20.35], [0.34, 14.12, 20.09], [-7.34, 7.42, 20.11], [-3.68, 8.09, 20.08], [-5.33, 8.54, 20.04], [-6.62, 8.24, 18.63], [4.27, 11.59, 18.69], [-3.26, 6.94, 18.85], [0.94, 13.04, 18.82], [-5.97, 7.11, 17.48], [3.6, 12.95, 18.12], [-4.52, 6.28, 17.87], [2.16, 13.67, 17.77]], "relaxed_positions_A": [[-2.06, 6.21, 7.16], [-4.13, 4.14, 6.96], [-4.14, 4.14, 9.95], [-2.07, 6.21, 9.94], [-2.03, 6.15, 12.81], [4.12, 12.41, 12.9], [-4.07, 4.1, 15.82], [-1.94, 6.06, 15.76], [-2.06, 10.35, 7.16], [-4.13, 8.28, 6.96], [-4.14, 8.28, 9.95], [-2.07, 10.35, 9.94], [-2.08, 10.37, 12.86], [-4.09, 8.23, 12.94], [-4.06, 8.07, 15.92], [-2.11, 10.4, 15.76], [-6.2, 10.35, 7.16], [-8.27, 8.28, 6.96], [-8.28, 8.28, 9.95], [-6.21, 10.35, 9.94], [-6.14, 10.31, 12.84], [-8.26, 8.28, 12.98], [-0.0, 0.11, 16.15], [-6.02, 10.24, 15.78], [2.08, 6.21, 7.16], [0.01, 4.14, 6.96], [0.0, 4.14, 9.95], [2.07, 6.21, 9.94], [2.07, 6.25, 12.82], [0.07, 4.1, 12.76], [0.03, 3.99, 15.6], [2.03, 6.34, 15.77], [2.08, 10.35, 7.16], [0.01, 8.28, 6.96], [0.0, 8.28, 9.95], [2.07, 10.35, 9.94], [2.02, 10.37, 12.86], [-0.02, 8.29, 12.87], [-0.08, 8.25, 15.79], [1.98, 10.4, 15.9], [-6.2, 6.21, 7.16], [0.01, 12.42, 6.96], [0.0, 12.42, 9.95], [-6.21, 6.21, 9.94], [2.06, 14.49, 12.85], [-0.02, 12.44, 12.97], [-0.05, 12.39, 16.2], [1.96, 14.56, 15.66], [-2.06, 14.49, 7.16], [-4.13, 12.42, 6.96], [-4.14, 12.42, 9.95], [-2.07, 14.49, 9.94], [6.22, 6.23, 12.88], [4.14, 4.17, 12.93], [4.05, 4.2, 15.91], [6.17, 6.19, 15.84], [-2.06, 2.07, 7.16], [4.15, 8.28, 6.96], [4.14, 8.28, 9.95], [-2.07, 2.07, 9.94], [6.23, 10.32, 12.77], [4.13, 8.29, 12.94], [4.08, 8.37, 15.93], [6.14, 10.29, 15.55], [1.43, 8.96, 27.32], [-1.35, 9.26, 27.47], [-1.03, 10.87, 27.75], [3.12, 10.81, 27.75], [1.64, 11.53, 27.51], [0.3, 11.1, 26.51], [2.45, 6.77, 26.52], [3.62, 10.05, 26.27], [-0.69, 7.9, 26.6], [0.82, 10.07, 25.22], [1.96, 7.8, 25.22], [2.52, 9.5, 25.12], [0.26, 8.38, 25.25], [-0.29, 12.25, 23.96], [1.9, 10.64, 23.94], [0.8, 7.26, 23.96], [-0.31, 9.47, 23.96], [3.05, 8.33, 23.93], [1.93, 7.81, 22.69], [0.8, 10.05, 22.69], [0.25, 8.36, 22.69], [2.49, 9.49, 22.7], [2.46, 6.74, 21.47], [0.29, 11.09, 21.46], [-0.84, 7.87, 21.45], [3.57, 10.01, 21.51], [1.4, 8.89, 20.46], [-1.46, 9.07, 20.21], [-0.87, 10.67, 20.16], [3.02, 11.13, 20.23], [1.41, 11.65, 20.23], [0.34, 11.31, 18.8], [2.56, 6.48, 18.81], [3.4, 9.89, 19.01], [-0.72, 8.01, 19.02], [0.81, 10.19, 17.55], [1.95, 7.49, 17.6], [2.24, 9.16, 17.95], [0.66, 8.54, 18.13], [6.39, 7.31, 27.32], [3.62, 7.6, 27.47], [3.94, 9.22, 27.75], [-0.19, 0.87, 27.75], [-1.68, 1.6, 27.51], [5.27, 9.45, 26.51], [-0.86, 13.39, 26.52], [0.31, 0.12, 26.27], [4.28, 6.24, 26.6], [5.79, 8.42, 25.22], [-1.36, 14.43, 25.22], [7.48, 7.85, 25.12], [5.23, 6.72, 25.25], [4.68, 10.59, 23.96], [6.86, 8.99, 23.94], [5.77, 5.61, 23.96], [4.66, 7.81, 23.96], [-0.26, 14.95, 23.93], [-1.38, 14.43, 22.69], [5.77, 8.39, 22.69], [5.21, 6.71, 22.69], [7.45, 7.84, 22.7], [-0.84, 13.39, 21.47], [5.24, 9.44, 21.5], [4.14, 6.15, 21.5], [0.25, 0.07, 21.49], [6.28, 7.28, 20.5], [3.6, 7.23, 20.18], [4.17, 8.87, 20.22], [-0.35, 1.24, 20.29], [6.32, 9.99, 20.26], [5.12, 9.73, 18.81], [-0.66, 13.27, 18.81], [0.02, -0.05, 19.21], [4.29, 6.11, 18.91], [5.8, 8.55, 17.86], [-1.13, 14.41, 17.58], [7.08, 7.65, 18.23], [5.52, 6.88, 17.91], [-0.23, 4.0, 27.32], [-3.01, 4.29, 27.47], [-2.69, 5.9, 27.75], [1.46, 5.84, 27.75], [-0.02, 6.57, 27.51], [-1.35, 6.13, 26.51], [0.8, 1.8, 26.52], [1.97, 5.09, 26.27], [-2.34, 2.93, 26.6], [-0.84, 5.11, 25.22], [0.3, 2.84, 25.22], [0.86, 4.54, 25.12], [-1.39, 3.41, 25.25], [-1.94, 7.28, 23.96], [0.24, 5.68, 23.94], [-0.86, 2.3, 23.96], [-1.96, 4.5, 23.96], [1.4, 3.36, 23.93], [0.27, 2.84, 22.69], [-0.85, 5.08, 22.69], [-1.41, 3.4, 22.69], [0.83, 4.52, 22.7], [0.78, 1.77, 21.5], [-1.39, 6.15, 21.46], [-2.5, 2.87, 21.49], [1.9, 5.04, 21.48], [-0.27, 3.94, 20.43], [-3.12, 4.03, 20.23], [-2.54, 5.66, 20.2], [1.35, 6.2, 20.21], [-0.3, 6.71, 20.18], [-1.53, 6.43, 18.8], [0.76, 1.5, 18.88], [1.77, 4.91, 19.04], [-2.32, 2.97, 19.1], [-1.06, 5.33, 17.6], [0.18, 2.7, 17.88], [0.45, 4.38, 18.07], [-1.18, 3.66, 18.02], [-3.54, 10.62, 27.32], [1.96, 2.64, 27.47], [2.28, 4.25, 27.75], [-1.85, 12.46, 27.75], [4.95, 4.91, 27.51], [3.61, 4.48, 26.51], [-2.51, 8.43, 26.52], [-1.35, 11.71, 26.27], [-5.65, 9.55, 26.6], [-4.15, 11.73, 25.22], [-3.01, 9.46, 25.22], [-2.45, 11.16, 25.12], [-4.7, 10.03, 25.25], [3.02, 5.62, 23.96], [-3.07, 12.3, 23.94], [-4.17, 8.92, 23.96], [3.01, 2.85, 23.96], [-1.91, 9.98, 23.93], [-3.04, 9.46, 22.69], [-4.17, 11.7, 22.69], [-4.72, 10.02, 22.69], [-2.48, 11.15, 22.7], [-2.54, 8.45, 21.46], [3.6, 4.45, 21.46], [-5.84, 9.46, 21.54], [-1.36, 11.71, 21.54], [-3.65, 10.59, 20.48], [1.91, 2.24, 20.22], [2.45, 3.85, 20.25], [-1.89, 12.74, 20.17], [4.77, 5.03, 20.23], [3.59, 4.46, 18.96], [-2.53, 8.4, 18.83], [-1.35, 11.7, 18.79], [-5.83, 9.54, 18.88], [-3.97, 11.39, 18.11], [-3.28, 9.79, 17.92], [-2.36, 11.28, 17.51], [-4.95, 10.1, 17.56], [-5.2, 5.65, 27.32], [0.3, 14.23, 27.47], [-7.65, 7.56, 27.75], [-3.5, 7.5, 27.75], [-4.99, 8.22, 27.51], [-6.32, 7.79, 26.51], [4.11, 11.74, 26.52], [-3.0, 6.74, 26.27], [0.97, 12.87, 26.6], [-5.8, 6.76, 25.22], [-4.67, 4.49, 25.22], [-4.11, 6.19, 25.12], [1.92, 13.35, 25.25], [-6.91, 8.93, 23.96], [-4.73, 7.33, 23.94], [2.46, 12.23, 23.96], [1.35, 14.44, 23.96], [-3.57, 5.01, 23.93], [-4.69, 4.5, 22.69], [-5.82, 6.73, 22.69], [1.9, 13.33, 22.69], [-4.14, 6.18, 22.7], [4.1, 11.71, 21.49], [-6.33, 7.79, 21.5], [0.84, 12.78, 21.5], [-3.07, 6.76, 21.5], [-5.25, 5.58, 20.48], [0.29, 13.93, 20.23], [-7.34, 7.21, 20.25], [-3.68, 7.91, 20.22], [-5.33, 8.39, 20.17], [-6.6, 8.02, 18.73], [4.27, 11.41, 18.84], [-3.26, 6.78, 18.97], [1.04, 12.89, 19.04], [-6.0, 6.87, 17.53], [3.63, 12.74, 18.15], [-4.5, 6.11, 17.96], [2.22, 13.51, 18.01]], "largest_force_eV_per_A": 0.06}, "run_times": ["structure search with the learned potential PET-MAD and D3 (259 atoms): 749 s on 16 vCPUs (AMD EPYC).", "r²SCAN+rVV10 relaxation of a slab in our DFT code, 5 runs (64 to 259 atoms): 73 to 2,402 s each on 16 vCPUs (Intel Xeon).", "r²SCAN+rVV10 single point of a slab in our DFT code, 2 runs (259 atoms): 205 to 281 s each on 60 vCPUs (AMD EPYC).", "r²SCAN+rVV10 single point of a slab in our DFT code, 3 runs (64 to 195 atoms): 84 to 230 s each on 16 vCPUs (Intel Xeon)."]}